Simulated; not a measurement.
{"formula": "Nb5Se4", "space_group": "I4/m", "property": "dilute substitutional solute", "of": {"solute": "Fe"}, "method": {"name": "r²SCAN supercell, relaxed in a fixed cell and corrected for its strain", "program": "dft", "known_error": "In pure non-magnetic metals, plain r²SCAN missed 22 measured heats of solution by 0.13 eV on average and up to 0.5, 32 changes of volume by 0.6 Å³ and up to 3.8, with transition metals' the worst, and 18 bindings with a vacancy by 0.07 eV and up to 0.2, and all three heats at saturation were 0.3 to 0.7 eV too high; no compound was checked."}, "notes": ["One atom of Fe took the place of one of Nb or Se in a supercell of 54 atoms that repeats every 9.9 Å, and the atoms were relaxed in the fixed cell. Each of three unlike sites was calculated.", "An element's sites are numbered in the order in which the structure lists them."], "values": {"replaces": "Nb", "site": ["Nb", "2a", 0, 0, 0], "heat_of_solution_from_its_element_eV": 0.84, "chemical_potential_of_the_replaced_atom_for_that_heat_from_its_element_eV": -0.05, "heat_of_solution_at_saturation_eV": 0.86, "change_of_volume_Å3_per_solute_atom": -4.6, "solute_moment_μB": 2.6}, "structure": {"cell": {"a": 9.942, "c": 3.45}, "sites": [["Nb", "2a", 0, 0, 0], ["Nb", "8h", 0.3048, 0.3737, 0], ["Se", "8h", 0.0589, 0.2809, 0]], "relaxed_in": "r²SCAN", "starting_structure": "a calculated one from the Materials Project"}, "ground_state": {"method": "r²SCAN", "program": "dft", "energy_above_hull_meV_per_atom": 12, "magnetic_order": "none"}, "notes_on_the_results": {"notes": ["Its heat of solution on Nb1 is 0.84 eV, counted from ferromagnetic bcc Fe (space group Im-3m). That is for the growth of the host that favours the solute most, with a chemical potential, counted from the element at 0 K, of −0.05 eV for Nb, in equilibrium with solid Nb₂Se from the Materials Project and solid Nb₃Se₄ from the Materials Project. The heat would be 1.16 eV on Nb2 and 1.51 eV on Se, in the growth that favours each. At saturation the heat on Nb1 is 0.86 eV, with chemical potentials, counted from the elements at 0 K, of −0.02 eV for Fe and −0.05 eV for Nb, in equilibrium with solid Nb₂Se from the Materials Project, solid Nb₃Se₄ from the Materials Project and solid Nb₆Fe₇ from the Materials Project. The higher the heat at saturation, the less dissolves. r²SCAN puts the magnetic metal Fe too low in energy beside many of its compounds, so a heat that is counted from it may be some tenths of an eV too high, above all where the solute loses its moment.", "With the Fe on Nb1, relaxing moves the nearest atoms: 4 Se by 0.09 Å outwards; 8 Nb by 0.09 Å inwards. The Fe stays on the site, and as nearest neighbours has 8 Nb at 2.80 Å and 4 Se at 2.94 Å. By the cell's stress and the host's bulk modulus, each atom of Fe would shrink the crystal by 4.6 Å³, or 24% of a mean atom's volume. The Fe has a moment of 2.65 μB. A real solute's may fluctuate or be screened, which this calculation can't show, and its size and heat depend on it. The cell has a net moment of 1.99 μB, along the solute's.", "On Nb2 the Fe would change the volume by −1.0 Å³, has a moment of 2.94 μB, and has 5 Se at 2.60 to 2.63 Å and 2 Nb at 2.79 Å. On Se it would change the volume by −2.0 Å³, has a moment of 2.96 μB, and has 6 Nb at 2.62 to 2.93 Å.", "No site between the atoms was calculated. Each cell was relaxed again after the Fe had been pushed 0.3 Å off its place, so that no symmetry could hold it. That gained no more than 0.02 eV. A lower form may still have been missed. Zero-point motion and the entropy of vibrations are left out."]}, "run_times": {"this_property": ["Choice of a supercell: 3 s on 16 vCPUs (AMD EPYC).", "r²SCAN single point (9 atoms, 768 k-points): 27 s on 4 vCPUs (Intel Xeon).", "r²SCAN single point, 8 runs: from 7 s (9 atoms, 768 k-points) to 6.1 min (54 atoms, 128 k-points, spin-polarised) on 16 vCPUs (AMD EPYC), summing to 17 min.", "r²SCAN relaxation in a fixed cell, 12 runs (54 atoms, 3×3×3 k-mesh): from 20 s (4 steps) to 6.1 min (spin-polarised, 7 steps) on 16 vCPUs (AMD EPYC), summing to 34 min.", "Together these used 14 vCPU-hours.", "Its runs, timed or not, include those on the perfect crystal, but not any shared ones behind its elements' energies and its competing phases."]}}